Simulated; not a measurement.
{"formula": "La3PSe6", "space_group": "Cmc2_1", "property": "piezoelectric response", "method": {"name": "r²SCAN+rVV10, from the Berry phases and stresses of strained cells, the Born charges and the vibrations at Γ, at 0 K, with the response to a field in r²SCAN", "program": "dft", "known_error": "In our tests of r²SCAN on three crystals like wurtzite, d₃₃ was 2 to 20% from the measured one, and a soft crystal's coefficients, or those whose electrons' and atoms' parts largely cancel, can be much further off."}, "notes": ["The coefficients are the independent ones of one domain, in Voigt's notation, with x along a and y in the plane of a and b. e is for a held strain, and d for a free crystal. Both change sign in the inverted crystal.", "The remaining notes are on the crystal's structure and ground state.", "The gap in r²SCAN+rVV10 is typically 20 to 30% too narrow, by our tests."], "structure": {"cell": {"a": 11.411, "b": 14.042, "c": 7.535}, "sites": [["La", "4a", 0, 0.1045, 0], ["La", "8b", 0.1868, 0.3999, 0.0688], ["P", "4a", 0, 0.3186, 0.6541], ["Se", "4a", 0, 0.2813, 0.2193], ["Se", "4a", 0, 0.4698, 0.794], ["Se", "8b", 0.161, 0.0228, 0.2853], ["Se", "8b", 0.1595, 0.2454, 0.7796]], "relaxed_in": "r²SCAN+rVV10", "starting_structure": "a calculated one from the Alexandria database"}, "values": {"largest_longitudinal_e_C_per_m2": 0.27, "largest_longitudinal_d_pC_per_N": 5.5, "largest_shear_d_pC_per_N": 6.0, "size_of_hydrostatic_d_pC_per_N": 2.1, "largest_longitudinal_g_mV_m_per_N": 48.7, "largest_thickness_coupling_k2_percent": 1.0, "largest_shear_thickness_coupling_k2_percent": 0.7, "largest_clamped_film_e31f_C_per_m2": 0.17, "largest_harvesting_figure_GPa": 0.27, "e_C_per_m2": {"e15": -0.03, "e24": 0.01, "e31": -0.01, "e32": -0.08, "e33": 0.27}, "d_pC_per_N": {"d15": -3.0, "d24": 0.6, "d31": -1.0, "d32": -2.4, "d33": 5.5}, "elastic_constants_GPa": {"C11": 79.2, "C12": 31.2, "C13": 25.3, "C22": 71.7, "C23": 23.7, "C33": 63.8, "C44": 12.2, "C55": 9.3, "C66": 18.9}}, "ground_state": {"method": "r²SCAN+rVV10", "program": "dft", "energy_above_hull_meV_per_atom": 133, "magnetic_order": "none"}, "notes_on_the_results": {"notes": ["The longitudinal e is largest in size along c, at +0.27 C/m². Of that, +0.24 comes from the electrons with the atoms held, and +0.03 from the atoms' shifts.", "A plate's most nearly longitudinal thickness vibration has a coupling k² of up to 1.0%, with the plate's normal along c. Along it, the static permittivity with the cell held is 12.5, and the stiffness against stretching is 64 GPa. A shear thickness vibration's k² is up to 0.7%, with the normal along (x, y, z) = (0.00, 0.62, 0.79). Its motion is along (x, y, z) = (0.00, 0.80, −0.60), with an e of 0.13 C/m² in size and a stiffness at zero field of 21.4 GPa. The static permittivity along that normal is 12.9.", "In a film that its substrate holds in the plane, the transverse coefficient e₃₁,f, which is the charge on its faces for a stretch in the plane, is up to 0.17 C/m² in size, with the film's normal along c. With that normal, e₃₁,f is −0.17 C/m² for a stretch along (x, y, z) = (0.00, 1.00, 0.00), against −0.12 for one across that. Of the −0.17, −0.28 comes from the electrons with the atoms held, and +0.11 from the atoms' shifts, to which the vibration at 152 cm⁻¹ (73% Se and 26% La, by kinetic energy) gives +0.17. The harvesting figure e₃₁,f²/ε is up to 0.27 GPa, with the normal along c, where the film's relative permittivity is 12.6.", "In size, the largest longitudinal d is 5.5 pC/N, along c. The largest voltage coefficient g of a plate with electrodes on its faces, which is d over the free crystal's permittivity, both along its normal, is 48.7 mV m/N, along c. The largest shear coefficient of any cut is 6.0 pC/N in size, with the field along (x, y, z) = (0.00, 0.59, 0.81), and the shear in a plane that contains the field. The hydrostatic coefficient, which is the polarisation that an equal pressure on all sides gives, is 2.1 pC/N in size. For a field along the polar axis, in whichever sense gives the larger result, the least of the three principal strain coefficients is −2.4 pC/N."]}, "run_times": {"this_property": ["r²SCAN+rVV10 finite-difference Γ-point phonons with their ground state (20 atoms, 24 k-points): 2.9 min on 16 vCPUs (AMD EPYC).", "r²SCAN DFPT permittivity and Born charges with their ground state (20 atoms, 24 k-points, further k-points of its own for the field's response): 48 s on 16 vCPUs (AMD EPYC).", "r²SCAN+rVV10 single point with Berry-phase polarisation, 7 runs (20 atoms, 80 k-points): 14 to 53 s each on 16 vCPUs, summing to 2.9 min.", "Together these used 1.8 vCPU-hours."]}}